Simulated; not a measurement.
{"formula": "AlVMoO7", "space_group": "Pnma", "property": "electric field gradients and quadrupole couplings", "method": {"name": "r²SCAN", "program": "dft", "known_error": "In our tests on 74 crystals, 83 quadrupole couplings of various elements lay typically 10% from the measured ones, and within 25% four times in five, though small ones can be far off."}, "notes": ["The gradients are for atoms at rest. Vzz is the tensor's principal value of largest size. A coupling is the size of eQVzz/h, for the isotope's tabulated quadrupole moment Q (Stone, IAEA, INDC(NDS)-0833, 2021). A site's number counts its element's sites in the structure's order.", "The remaining notes are on the crystal's structure and ground state.", "In our tests on thirteen oxides of pentavalent V, the gap in r²SCAN was from 13% narrower than the measured one to 30% wider, and more often wider."], "caution": "Some of these results are doubtful; see the notes after them.", "structure": {"cell": {"a": 12.788, "b": 5.372, "c": 8.171}, "sites": [["Al", "4c", 0.1123, 0.25, 0.2346], ["V", "4c", 0.0132, 0.25, 0.5695], ["Mo", "4c", 0.3555, 0.25, 0.454], ["O", "4c", 0.0921, 0.25, 0.7177], ["O", "4c", 0.2468, 0.25, 0.322], ["O", "4c", 0.4731, 0.25, 0.3423], ["O", "8d", 0.07, 0.0209, 0.4026], ["O", "8d", 0.1482, 0.008, 0.0848]], "relaxed_in": "r²SCAN", "starting_structure": "a measured one from the Crystallography Open Database"}, "values": {"sites": {"Al": {"Vzz_1e21_V_per_m2": 0.31, "asymmetry": 0.96, "Vzz_axis": "along b", "isotope": "27Al", "quadrupole_coupling_size_MHz": 1.09, "highest_NQR_line_MHz": 0.291}, "V": {"Vzz_1e21_V_per_m2": 3.5, "asymmetry": 0.83, "isotope": "51V", "quadrupole_coupling_size_MHz": 4.41, "highest_NQR_line_MHz": 0.874}, "Mo": {"Vzz_1e21_V_per_m2": 4.57, "asymmetry": 0.55, "isotope": "95Mo", "quadrupole_coupling_size_MHz": 2.43, "highest_NQR_line_MHz": 0.694}, "O1": {"Vzz_1e21_V_per_m2": 1.13, "asymmetry": 0.01, "isotope": "17O", "quadrupole_coupling_size_MHz": 0.698, "highest_NQR_line_MHz": 0.209}, "O2": {"Vzz_1e21_V_per_m2": 4.46, "asymmetry": 0.05, "isotope": "17O", "quadrupole_coupling_size_MHz": 2.76, "highest_NQR_line_MHz": 0.827}, "O3": {"Vzz_1e21_V_per_m2": 4.0, "asymmetry": 0.17, "isotope": "17O", "quadrupole_coupling_size_MHz": 2.48, "highest_NQR_line_MHz": 0.738}, "O4": {"Vzz_1e21_V_per_m2": -5.13, "asymmetry": 0.12, "isotope": "17O", "quadrupole_coupling_size_MHz": 3.18, "highest_NQR_line_MHz": 0.95}, "O5": {"Vzz_1e21_V_per_m2": 3.99, "asymmetry": 0.07, "isotope": "17O", "quadrupole_coupling_size_MHz": 2.47, "highest_NQR_line_MHz": 0.741}}}, "ground_state": {"method": "r²SCAN", "program": "dft", "energy_above_hull_meV_per_atom": 0, "magnetic_order": "none"}, "notes_on_the_results": {"notes": ["By Löwdin's projections, Al's p orbital along the axis of Vzz holds 0.41 electrons, and the two across it 0.43 each on average. These counts move charge from anions to cations, so they compare only between sites with like neighbours, and to about 0.03 electron. In our tests an imbalance of under 0.2 electron followed the gradient poorly.", "Where the asymmetry is near 1, Vzz's sign and axis say little."]}, "run_times": {"this_property": ["r²SCAN single point with electric field gradients (40 atoms, 105 k-points): 16 s on 16 vCPUs (AMD EPYC).", "r²SCAN single point (40 atoms, 105 k-points): 21 s on 16 vCPUs (AMD EPYC).", "Together these used 9.9 vCPU-minutes."]}}